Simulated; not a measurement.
{"formula": "CaRh", "space_group": "Cmcm", "property": "relaxed structure and formation energy", "method": {"name": "r²SCAN", "program": "dft", "known_error": "On alloys and other crystals with few anions or none in our tests, it missed measured formation enthalpies by 0.05 eV per atom and volumes by 1.5% on average. Its competing phases and elements may have used any of our builds. Put on one zero, their energies agreed within 0.13 meV per atom in nine of ten, but about one magnetic run in fifty ended in another state."}, "notes": ["A learned potential took the relaxation's first steps, and DFT finished it. No distortion of lower symmetry was looked for, except any that an order of spins or orbitals brings, so the crystal may be unstable against one.", "The hull is built from a list of measured and predicted phases of these elements, in the same method. Most of those were relaxed by a learned potential and then loosely by DFT, which in a few left the potential's cell as it was.", "In our tests the cohesive energies of 22 transition metals missed by 0.4 eV per atom on average, and a compound carries its elements' errors in proportion.", "The states at the Fermi level are averaged over about 0.1 eV.", "A label such as Rh1 counts that element's sites, in the structure's order.", "The formation energy is relative to fcc Ca and fcc Rh."], "caution": "Some of these results are doubtful; see the notes after them.", "values": {"formation_energy_eV_per_atom": -0.349, "energy_above_hull_meV_per_atom": 48, "cohesive_energy_eV_per_atom": 4.11, "band_gap_eV": 0.0, "states_at_fermi_level_per_eV_per_atom": 0.47, "unenhanced_sommerfeld_coefficient_mJ_per_K2_per_mol_of_atoms": 1.11, "density_g_per_cm3": 5.78, "volume_Å3_per_atom": 20.53, "magnetic_order": "antiferromagnetic", "kind_of_order_is_decided_in_this_method": false, "net_moment_μB_per_formula_unit": 0.0, "dimensions_of_bonding": 3, "is_polar": false, "nearest_neighbours_Å": {"Rh–Rh": 2.61, "Ca–Rh": 2.9}, "neighbours": {"Ca": "8 Rh at 2.90 to 3.23 Å and 5 Ca (1 at 3.17, 2 at 3.20 and 2 at 3.49 Å)", "Rh1": "4 Rh (2 at 2.61 and 2 at 2.68 Å) and 8 Ca (4 at 3.20 and 4 at 3.23 Å) [icosahedron]", "Rh2": "2 Rh at 2.61 Å (62° apart) and 8 Ca (2 at 2.90, 2 at 2.95 and 4 at 3.12 Å)"}, "lowest_mixture_of_other_formulas": [{"formula": "CaRh2", "space_group": "P6_3/mmc", "share_of_atoms": 0.562, "formation_energy_eV_per_atom": -0.448, "structure_is_by_analogy": true}, {"formula": "Ca5Rh2", "space_group": "C2/c", "share_of_atoms": 0.438, "formation_energy_eV_per_atom": -0.333, "structure_is_from": "Alexandria"}], "energy_above_that_mixture_meV_per_atom": 48}, "structure": {"cell": {"a": 8.618, "b": 7.109, "c": 5.362}, "sites": [["Ca", "8g", 0.184, 0.3433, 0.25], ["Rh", "4a", 0, 0, 0], ["Rh", "4c", 0, 0.6845, 0.25]], "relaxed_in": "r²SCAN", "before_relaxation": {"source": "a calculated one from the Alexandria database", "space_group": "Cmcm", "cell": {"a": 8.657, "b": 7.161, "c": 5.402}, "sites": [["Ca", "8g", 0.1851, 0.3434, 0.25], ["Rh", "4a", 0, 0, 0], ["Rh", "4c", 0, 0.6812, 0.25]]}}, "notes_on_the_results": {"notes": ["Another structure of this formula, one built by analogy with a form of YbRh, in space group Pm-3m, lies 86 meV per atom above the crystal.", "The relaxed crystal is itself among the listed phases, one from Alexandria.", "The magnetic order is undecided, since the lowest states are too close to rank with confidence. DFT often gives a metal weak moments that the real one lacks, so this one's may not be real."]}, "run_times": {"relaxation_and_ground_state": ["The learned potential PET-MAD, first guess at the structure, which DFT may not use (8 atoms): 10 s on 4 vCPUs (Intel Xeon).", "r²SCAN single point, 14 runs: from 9 s (8 atoms, 288 k-points, light settings) to 2.8 min (16 atoms, 144 k-points, spin-polarised, light settings) on 4 vCPUs, summing to 12 min.", "r²SCAN single point (16 atoms, 144 k-points, spin-polarised, light settings): 14 s on 16 vCPUs (AMD EPYC).", "r²SCAN relaxation (8 atoms, 240 k-points, spin-polarised, 5 steps): 38 s on 4 vCPUs (Intel Xeon 6975P-C).", "r²SCAN single point with band energies (16 atoms, 288 k-points, bands at 150 k-points, spin-polarised): 2.1 min on 4 vCPUs (Intel Xeon 6975P-C).", "Together these used 63 vCPU-minutes."]}}